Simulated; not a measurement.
{"formula": "AgHf2TeO8", "space_group": "Cmmm", "property": "a calculation that gave no result", "of": {"calculation": "magnetocrystalline anisotropy", "settings": {"functional": "r2SCAN", "self-consistent": false}}, "method": {"name": "magnetocrystalline anisotropy, for the crystal as relaxed in r²SCAN", "program": "dft"}, "notes": ["The remaining notes are on the crystal's structure and ground state.", "r²SCAN can choose the wrong magnetic order, or give one to a crystal that really has none."], "caution": "The crystal's structure or ground state is in some doubt; see the notes after the results.", "structure": {"cell": {"a": 6.658, "b": 6.714, "c": 6.624}, "sites": [["Ag", "2a", 0, 0, 0], ["Hf", "4l", 0, 0.5, 0.2456], ["Te", "2d", 0, 0, 0.5], ["O", "4g", 0.3137, 0, 0], ["O", "4h", 0.292, 0, 0.5], ["O", "8n", 0, 0.1966, 0.2912]], "relaxed_in": "r²SCAN", "starting_structure": "a calculated one from the Alexandria database"}, "ground_state": {"method": "r²SCAN", "program": "dft", "energy_above_hull_meV_per_atom": 36, "magnetic_order": "antiferromagnetic"}, "notes_on_the_results": {"notes": ["The anisotropy is not settled, since second variation couldn't be solved, and self-consistent runs alone aren't made for an order of so low a symmetry. The finest k-mesh has 54 points, with a smearing of 0.05 eV.", "The remaining notes are on the crystal's structure and ground state.", "Without a U, the gap in r²SCAN of a compound with moments on an open d shell can be several times too narrow."]}, "run_times": {"this_calculation": ["r²SCAN single point with force-theorem magnetic anisotropy, stopped by an error (24 atoms, 54 k-points, spin-polarised): 43 s on 16 vCPUs (AMD EPYC).", "r²SCAN single point (24 atoms, 54 k-points, spin-polarised): 20 s on 16 vCPUs (AMD EPYC).", "pymatgen, Ewald sums of magnetic dipoles: 2 s on 4 vCPUs (AMD EPYC).", "Together these used 17 vCPU-minutes."]}}